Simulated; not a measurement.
{"material": "amorphous Hf₀.₉Si₀.₁O₂ on Ga₂AsP", "family": "amorphous insulators on silicon, germanium and other cubic channels", "design": {"channel": "Ga2AsP", "host": "Hf", "guest": "Si", "share": 0.1, "nitrogen": 0}, "what": "one periodic stack of amorphous Hf₀.₉Si₀.₁O₂ and Ga₂AsP(001), with two interfaces", "formula": "Ga48Hf36As20O92P20Si4", "method": "A stack is periodic, with two abrupt interfaces on Ga₂AsP(001), and has no native oxide, interlayer, hydrogen or fixed charge. Both of the channel's faces end in Ga. The insulator has just enough extra anions to take the electrons of the faces' cut bonds. The channel is an unstrained, ordered cell of eight atoms, and not a random alloy. The insulator was melted and quenched between the faces by the learned potential PET-MAD, with every mass set to 25 u, under restraints that keep the channel whole, its back bonds free of anions, the anions apart and the film unpolarised. Then r²SCAN relaxed it for up to about eight steps at one k-point, with the channel's inner planes held, and lined up the two sides by the potentials at their atoms. The insulator's edges are medians over 6 cells of the glass alone, which PET-MAD quenched and r²SCAN relaxed. They are from PBE0 with 1/ε∞ of exact exchange, in one snapshot of PET-MAD's zero-point and 300 K vibrations. The channel's edges are HSE06's at r²SCAN's lattice, with the valence edge raised as spin–orbit coupling raises r²SCAN's. The code is our DFT code, but for the channel's lattice and spin–orbit shift and the glass's ε∞, which are VASP's.", "check_against_measurements": {"summary": "This method failed its check, against internal photoemission from one group on 12 channels and photoemission from seven groups on silicon. Between channels, a change in the insulator's conduction edge over the channel's valence edge was 0.68 eV off (root mean square), where 0.5 was allowed and predicting no change gives 0.70. A change of insulator was 0.69 eV off for electrons, against 0.64, and 0.87 for holes, against 0.92. Without silica, both were about twice as far off as predicting no change. Against internal photoemission, the conduction edges of insulators other than silica lay 0.5 eV too low on silicon, on average, and 0.5 eV too high on germanium. Barriers for holes were 0.7 eV too high on average, and Al₂O₃'s and HfO₂'s on silicon 0.9 to 2.3 eV too high. Nine of the alloy channels weren't compared, SiGe among them. The channel's gap, which the barrier for electrons subtracts, is unchecked, as are the density, the permittivity and the bonds.", "properties": {}}, "caveats": ["The potential feels no long-range field, and it sets where the ions near the interface end up, and so the interface's dipole. Melting eight pairs again in r²SCAN moved their mean barriers by up to 0.7 eV, and the standard errors leave that out.", "A stack has a gap if r²SCAN gives it over 0.3 eV at its one k-point. The others are averaged in, and the mean is unsound if they are the majority.", "By our own rule, a cell is partly crystallised if its cations' strongest Bragg peak is over half a perfect crystal's. Glassy ones have 0.15 to 0.4 of it, and some lie between.", "The hybrid's gaps of these glasses can miss those of real films by about 2 eV either way. Silica's is 9.9 eV against a measured 8.9 (Afanas'ev and Stesmans, 2000)."], "this_stack": {"electron_barrier_ev": 2.209, "hole_barrier_ev": 2.453, "r2scan_gap_at_one_k_point_ev": 1.945}, "mean_of_all_stacks": {"electron_barrier_ev": 1.843, "hole_barrier_ev": 2.821, "percent_with_a_gap": 100.0}, "partly_crystallised": false, "strongest_bragg_peak_of_the_cations": 0.255, "mean_atom_of_the_channel_faces": {"bonds_to_insulator_anions": 2.062, "bonds_to_insulator_cations": 0.0, "bonds_along_the_face": 0.0, "share_with_under_four_bonds": 0.0}, "largest_force_left_ev_angstrom": 0.619, "quench_ps": 13.8, "structure_from_learned_potential": {"lattice_angstrom": [[11.115, 0.0, 0.0], [0.0, 11.115, 0.0], [0.0, 0.0, 29.93]], "sites_fractional": [["Ga", 0.9884, 0.9642, 0.4591], ["Ga", 0.2548, 0.2881, 0.4711], ["Ga", 0.9857, 0.5053, 0.4831], ["Ga", 0.2598, 0.7582, 0.4558], ["Ga", 0.4647, 0.9861, 0.4672], ["Ga", 0.7725, 0.282, 0.4654], ["Ga", 0.4962, 0.4641, 0.4677], ["Ga", 0.7403, 0.7629, 0.4549], ["P", 0.1192, 0.3932, 0.424], ["As", 0.3637, 0.1367, 0.4224], ["P", 0.1253, 0.8682, 0.4118], ["As", 0.3896, 0.6171, 0.4206], ["P", 0.6269, 0.3691, 0.4174], ["As", 0.8885, 0.1335, 0.4214], ["P", 0.6061, 0.8847, 0.4178], ["As", 0.8734, 0.6188, 0.4188], ["Ga", 0.0133, 0.2569, 0.3734], ["Ga", 0.2469, 0.0066, 0.3715], ["Ga", 0.997, 0.7419, 0.3699], ["Ga", 0.2443, 0.5016, 0.3735], ["Ga", 0.5011, 0.2445, 0.3721], ["Ga", 0.7473, 0.0073, 0.374], ["Ga", 0.505, 0.7494, 0.3706], ["Ga", 0.7455, 0.5004, 0.3713], ["P", 0.125, 0.125, 0.325], ["As", 0.375, 0.375, 0.325], ["P", 0.125, 0.625, 0.325], ["As", 0.375, 0.875, 0.325], ["P", 0.625, 0.125, 0.325], ["As", 0.875, 0.375, 0.325], ["P", 0.625, 0.625, 0.325], ["As", 0.875, 0.875, 0.325], ["Ga", 0.0044, 0.0, 0.2785], ["Ga", 0.2456, 0.25, 0.2785], ["Ga", 0.0044, 0.5, 0.2785], ["Ga", 0.2456, 0.75, 0.2785], ["Ga", 0.5044, 0.0, 0.2785], ["Ga", 0.7456, 0.25, 0.2785], ["Ga", 0.5044, 0.5, 0.2785], ["Ga", 0.7456, 0.75, 0.2785], ["P", 0.125, 0.375, 0.2321], ["As", 0.375, 0.125, 0.2321], ["P", 0.125, 0.875, 0.2321], ["As", 0.375, 0.625, 0.2321], ["P", 0.625, 0.375, 0.2321], ["As", 0.875, 0.125, 0.2321], ["P", 0.625, 0.875, 0.2321], ["As", 0.875, 0.625, 0.2321], ["Ga", 0.0044, 0.25, 0.1857], ["Ga", 0.2456, 0.0, 0.1857], ["Ga", 0.0044, 0.75, 0.1857], ["Ga", 0.2456, 0.5, 0.1857], ["Ga", 0.5044, 0.25, 0.1857], ["Ga", 0.7456, 0.0, 0.1857], ["Ga", 0.5044, 0.75, 0.1857], ["Ga", 0.7456, 0.5, 0.1857], ["P", 0.125, 0.125, 0.1393], ["As", 0.375, 0.375, 0.1393], ["P", 0.125, 0.625, 0.1393], ["As", 0.375, 0.875, 0.1393], ["P", 0.625, 0.125, 0.1393], ["As", 0.875, 0.375, 0.1393], ["P", 0.625, 0.625, 0.1393], ["As", 0.875, 0.875, 0.1393], ["Ga", 0.0015, 0.0046, 0.0915], ["Ga", 0.2473, 0.2489, 0.093], ["Ga", 0.0108, 0.4999, 0.0925], ["Ga", 0.252, 0.751, 0.088], ["Ga", 0.5094, 0.9897, 0.0905], ["Ga", 0.7521, 0.2405, 0.0941], ["Ga", 0.5071, 0.5022, 0.0911], ["Ga", 0.7509, 0.7431, 0.0924], ["P", 0.1367, 0.3812, 0.046], ["As", 0.3829, 0.1263, 0.0461], ["P", 0.1237, 0.8864, 0.0431], ["As", 0.392, 0.6259, 0.036], ["P", 0.6397, 0.3703, 0.0516], ["As", 0.8759, 0.1292, 0.0399], ["P", 0.6288, 0.8528, 0.0427], ["As", 0.8835, 0.6211, 0.045], ["Ga", 0.9982, 0.2842, 0.9974], ["Ga", 0.219, 0.0441, 0.0018], ["Ga", 0.9954, 0.7629, 0.9988], ["Ga", 0.294, 0.4641, 0.9959], ["Ga", 0.5147, 0.2629, 0.0046], ["Ga", 0.7627, 0.9694, 0.0009], ["Ga", 0.5677, 0.6818, 0.9831], ["Ga", 0.7683, 0.474, 0.0013], ["O", 0.3913, 0.2706, 0.6908], ["O", 0.4557, 0.7395, 0.801], ["O", 0.3291, 0.8911, 0.488], ["Hf", 0.094, 0.3059, 0.5691], ["O", 0.6437, 0.6411, 0.8402], ["Hf", 0.7136, 0.2823, 0.8294], ["O", 0.7525, 0.9149, 0.678], ["O", 0.0574, 0.1453, 0.8857], ["O", 0.9224, 0.6283, 0.5243], ["O", 0.6964, 0.3871, 0.8893], ["Hf", 0.8882, 0.8087, 0.5385], ["O", 0.0947, 0.4675, 0.532], ["O", 0.4477, 0.6371, 0.67], ["O", 0.6364, 0.9306, 0.8019], ["O", 0.2721, 0.0861, 0.8606], ["O", 0.6125, 0.7141, 0.6167], ["O", 0.129, 0.1816, 0.9748], ["Si", 0.0134, 0.0088, 0.8737], ["O", 0.4378, 0.8993, 0.7325], ["Hf", 0.6999, 0.8793, 0.6167], ["Si", 0.2344, 0.0735, 0.6146], ["O", 0.5083, 0.8978, 0.6044], ["Hf", 0.3572, 0.2195, 0.8297], ["Hf", 0.2041, 0.5975, 0.561], ["O", 0.2612, 0.4202, 0.5947], ["O", 0.8752, 0.9797, 0.889], ["O", 0.1737, 0.2334, 0.7892], ["O", 0.9935, 0.4118, 0.6319], ["Hf", 0.1286, 0.8033, 0.6489], ["Hf", 0.9406, 0.3196, 0.6888], ["O", 0.1371, 0.9647, 0.6101], ["O", 0.1727, 0.2309, 0.5186], ["O", 0.9562, 0.1999, 0.567], ["O", 0.7162, 0.7205, 0.5162], ["O", 0.0131, 0.8917, 0.685], ["Hf", 0.1179, 0.8176, 0.8092], ["O", 0.8874, 0.3898, 0.9658], ["O", 0.5966, 0.748, 0.9241], ["O", 0.5882, 0.1259, 0.6996], ["O", 0.2404, 0.7008, 0.7572], ["O", 0.9295, 0.4661, 0.725], ["Hf", 0.9208, 0.5913, 0.6321], ["O", 0.0396, 0.9187, 0.5203], ["O", 0.784, 0.6882, 0.7686], ["O", 0.2805, 0.889, 0.8205], ["O", 0.5976, 0.2173, 0.9528], ["O", 0.861, 0.7642, 0.604], ["Hf", 0.4022, 0.0937, 0.7112], ["Hf", 0.069, 0.3518, 0.8349], ["O", 0.7974, 0.6468, 0.6808], ["O", 0.6408, 0.5375, 0.9692], ["Si", 0.126, 0.1876, 0.7402], ["O", 0.7934, 0.953, 0.5635], ["O", 0.6785, 0.9684, 0.9455], ["Hf", 0.7961, 0.9877, 0.8198], ["O", 0.4753, 0.2466, 0.5911], ["O", 0.2951, 0.7918, 0.6708], ["O", 0.3559, 0.0548, 0.6439], ["Hf", 0.7499, 0.5468, 0.5357], ["O", 0.2328, 0.321, 0.8661], ["O", 0.4738, 0.9455, 0.8744], ["Hf", 0.4205, 0.7429, 0.6183], ["Hf", 0.5735, 0.0776, 0.9103], ["O", 0.2332, 0.5142, 0.6961], ["Hf", 0.4928, 0.6827, 0.8699], ["O", 0.0423, 0.4714, 0.8873], ["O", 0.5199, 0.3038, 0.8394], ["O", 0.3225, 0.7345, 0.8994], ["O", 0.1819, 0.2085, 0.6203], ["O", 0.9802, 0.1754, 0.7339], ["O", 0.651, 0.0798, 0.6112], ["Hf", 0.7802, 0.8123, 0.916], ["O", 0.0014, 0.9746, 0.8197], ["O", 0.5336, 0.4376, 0.6275], ["O", 0.2602, 0.782, 0.5852], ["Hf", 0.2623, 0.3656, 0.6643], ["Si", 0.7757, 0.6741, 0.8228], ["Hf", 0.7873, 0.1472, 0.5664], ["Hf", 0.4047, 0.719, 0.7319], ["O", 0.2843, 0.0234, 0.9448], ["O", 0.5226, 0.0333, 0.5199], ["O", 0.4192, 0.3675, 0.9715], ["O", 0.7248, 0.1826, 0.5086], ["O", 0.7277, 0.2969, 0.5948], ["O", 0.7148, 0.4146, 0.6828], ["O", 0.227, 0.4813, 0.9423], ["Hf", 0.2216, 0.1892, 0.9145], ["O", 0.22, 0.0898, 0.7212], ["O", 0.8058, 0.1995, 0.674], ["O", 0.0132, 0.7389, 0.7626], ["O", 0.186, 0.7087, 0.5084], ["O", 0.7698, 0.5357, 0.5993], ["O", 0.028, 0.6643, 0.6825], ["Hf", 0.2911, 0.9127, 0.8896], ["O", 0.8093, 0.8028, 0.8467], ["O", 0.0791, 0.6601, 0.6021], ["O", 0.8698, 0.855, 0.9736], ["O", 0.1188, 0.684, 0.8476], ["Hf", 0.6222, 0.5741, 0.6599], ["O", 0.84, 0.4178, 0.4962], ["Hf", 0.4838, 0.0671, 0.5807], ["O", 0.8379, 0.6458, 0.92], ["Hf", 0.1087, 0.5816, 0.7397], ["O", 0.3758, 0.3835, 0.5004], ["O", 0.4211, 0.1064, 0.7808], ["O", 0.0842, 0.7043, 0.9539], ["Hf", 0.1625, 0.6161, 0.9082], ["O", 0.7602, 0.1441, 0.7825], ["O", 0.1275, 0.3018, 0.7022], ["Hf", 0.444, 0.416, 0.5692], ["Hf", 0.8881, 0.796, 0.7166], ["O", 0.5783, 0.4828, 0.5235], ["O", 0.4161, 0.2074, 0.901], ["O", 0.3891, 0.6001, 0.5731], ["Hf", 0.6314, 0.2736, 0.6471], ["O", 0.102, 0.4702, 0.7901], ["O", 0.686, 0.1131, 0.863], ["O", 0.1095, 0.9064, 0.8886], ["O", 0.8407, 0.9379, 0.7554], ["Hf", 0.8612, 0.4792, 0.8954], ["Hf", 0.757, 0.0745, 0.7191], ["Hf", 0.7514, 0.5185, 0.7423], ["O", 0.8908, 0.3211, 0.8452], ["O", 0.8586, 0.8693, 0.4735], ["Hf", 0.2101, 0.9006, 0.5403], ["O", 0.8584, 0.5604, 0.8346], ["Hf", 0.4628, 0.9251, 0.8012], ["Hf", 0.5208, 0.3694, 0.9085], ["O", 0.4524, 0.5215, 0.8872], ["O", 0.59, 0.5955, 0.7265], ["O", 0.2966, 0.0514, 0.5636], ["O", 0.6986, 0.3898, 0.7791]]}, "structure_after_r2scan": {"lattice_angstrom": [[11.115, 0.0, 0.0], [0.0, 11.115, 0.0], [0.0, 0.0, 29.93]], "sites_fractional": [["Ga", 0.9872, 0.9601, 0.462], ["Ga", 0.2542, 0.2848, 0.473], ["Ga", 0.9844, 0.5032, 0.486], ["Ga", 0.2589, 0.7517, 0.4562], ["Ga", 0.4638, 0.984, 0.4684], ["Ga", 0.7731, 0.2773, 0.4661], ["Ga", 0.4931, 0.4594, 0.4709], ["Ga", 0.7388, 0.761, 0.4574], ["P", 0.1194, 0.3913, 0.4254], ["As", 0.3632, 0.1352, 0.4234], ["P", 0.1243, 0.8664, 0.4134], ["As", 0.3907, 0.6129, 0.4214], ["P", 0.6257, 0.3679, 0.4191], ["As", 0.8899, 0.1306, 0.4221], ["P", 0.6062, 0.883, 0.4192], ["As", 0.8736, 0.618, 0.4211], ["Ga", 0.0137, 0.2558, 0.3739], ["Ga", 0.2458, 0.0054, 0.3721], ["Ga", 0.9964, 0.741, 0.3706], ["Ga", 0.2434, 0.4998, 0.374], ["Ga", 0.5008, 0.2442, 0.3727], ["Ga", 0.7469, 0.006, 0.3746], ["Ga", 0.5047, 0.7484, 0.3712], ["Ga", 0.7446, 0.4996, 0.3724], ["P", 0.125, 0.125, 0.325], ["As", 0.375, 0.375, 0.325], ["P", 0.125, 0.625, 0.325], ["As", 0.375, 0.875, 0.325], ["P", 0.625, 0.125, 0.325], ["As", 0.875, 0.375, 0.325], ["P", 0.625, 0.625, 0.325], ["As", 0.875, 0.875, 0.325], ["Ga", 0.0044, 0.0, 0.2785], ["Ga", 0.2456, 0.25, 0.2785], ["Ga", 0.0044, 0.5, 0.2785], ["Ga", 0.2456, 0.75, 0.2785], ["Ga", 0.5044, 0.0, 0.2785], ["Ga", 0.7456, 0.25, 0.2785], ["Ga", 0.5044, 0.5, 0.2785], ["Ga", 0.7456, 0.75, 0.2785], ["P", 0.125, 0.375, 0.2321], ["As", 0.375, 0.125, 0.2321], ["P", 0.125, 0.875, 0.2321], ["As", 0.375, 0.625, 0.2321], ["P", 0.625, 0.375, 0.2321], ["As", 0.875, 0.125, 0.2321], ["P", 0.625, 0.875, 0.2321], ["As", 0.875, 0.625, 0.2321], ["Ga", 0.0044, 0.25, 0.1857], ["Ga", 0.2456, 0.0, 0.1857], ["Ga", 0.0044, 0.75, 0.1857], ["Ga", 0.2456, 0.5, 0.1857], ["Ga", 0.5044, 0.25, 0.1857], ["Ga", 0.7456, 0.0, 0.1857], ["Ga", 0.5044, 0.75, 0.1857], ["Ga", 0.7456, 0.5, 0.1857], ["P", 0.125, 0.125, 0.1393], ["As", 0.375, 0.375, 0.1393], ["P", 0.125, 0.625, 0.1393], ["As", 0.375, 0.875, 0.1393], ["P", 0.625, 0.125, 0.1393], ["As", 0.875, 0.375, 0.1393], ["P", 0.625, 0.625, 0.1393], ["As", 0.875, 0.875, 0.1393], ["Ga", 0.9992, 0.0055, 0.0898], ["Ga", 0.2442, 0.2485, 0.0924], ["Ga", 0.0123, 0.4991, 0.0927], ["Ga", 0.2443, 0.7522, 0.0885], ["Ga", 0.5049, 0.9953, 0.0911], ["Ga", 0.7479, 0.2421, 0.0916], ["Ga", 0.5059, 0.5004, 0.0917], ["Ga", 0.7478, 0.7454, 0.0921], ["P", 0.1288, 0.3757, 0.0446], ["As", 0.3731, 0.124, 0.0453], ["P", 0.1165, 0.8841, 0.0409], ["As", 0.3746, 0.617, 0.0408], ["P", 0.6325, 0.3716, 0.0481], ["As", 0.864, 0.1199, 0.0366], ["P", 0.6188, 0.8592, 0.0447], ["As", 0.8852, 0.6224, 0.0471], ["Ga", 0.9894, 0.2727, 0.997], ["Ga", 0.2195, 0.0326, 0.997], ["Ga", 0.9759, 0.7676, 0.9968], ["Ga", 0.2804, 0.4627, 0.9939], ["Ga", 0.5004, 0.2601, 0.0031], ["Ga", 0.7443, 0.9606, 0.9931], ["Ga", 0.5368, 0.6961, 0.9954], ["Ga", 0.7672, 0.4852, 0.0023], ["O", 0.3783, 0.2637, 0.6949], ["O", 0.431, 0.7247, 0.8018], ["O", 0.3297, 0.8849, 0.4882], ["Hf", 0.0925, 0.2991, 0.5699], ["O", 0.6329, 0.6805, 0.8607], ["Hf", 0.6872, 0.2626, 0.8302], ["O", 0.7545, 0.9091, 0.6805], ["O", 0.0397, 0.1788, 0.8747], ["O", 0.9202, 0.6211, 0.5302], ["O", 0.6708, 0.3676, 0.8916], ["Hf", 0.8865, 0.8034, 0.5413], ["O", 0.0942, 0.4638, 0.5346], ["O", 0.4587, 0.6417, 0.6801], ["O", 0.6147, 0.9042, 0.8088], ["O", 0.2541, 0.0719, 0.8542], ["O", 0.6136, 0.7088, 0.6248], ["O", 0.1225, 0.1724, 0.973], ["Si", 0.9912, 0.0396, 0.8709], ["O", 0.4199, 0.8927, 0.734], ["Hf", 0.6951, 0.8744, 0.6195], ["Si", 0.225, 0.0632, 0.6183], ["O", 0.5052, 0.8894, 0.6067], ["Hf", 0.3346, 0.2143, 0.8263], ["Hf", 0.2047, 0.5934, 0.5647], ["O", 0.2567, 0.4144, 0.5979], ["O", 0.8501, 0.0396, 0.8807], ["O", 0.1554, 0.2308, 0.787], ["O", 0.9862, 0.4118, 0.6331], ["Hf", 0.1187, 0.7995, 0.6566], ["Hf", 0.9159, 0.3182, 0.6864], ["O", 0.1259, 0.957, 0.6201], ["O", 0.1698, 0.2241, 0.5196], ["O", 0.95, 0.1984, 0.5683], ["O", 0.7147, 0.7135, 0.5184], ["O", 0.022, 0.8714, 0.7052], ["Hf", 0.0897, 0.8226, 0.7958], ["O", 0.8739, 0.3842, 0.9646], ["O", 0.5337, 0.7377, 0.9341], ["O", 0.585, 0.1168, 0.7018], ["O", 0.2032, 0.7047, 0.7548], ["O", 0.9268, 0.4517, 0.732], ["Hf", 0.9179, 0.5913, 0.6317], ["O", 0.0402, 0.9084, 0.5238], ["O", 0.744, 0.7019, 0.774], ["O", 0.2537, 0.8834, 0.813], ["O", 0.5644, 0.1911, 0.9526], ["O", 0.8613, 0.7645, 0.6082], ["Hf", 0.396, 0.088, 0.7129], ["Hf", 0.0554, 0.342, 0.8355], ["O", 0.7971, 0.6354, 0.6854], ["O", 0.6574, 0.5917, 0.978], ["Si", 0.1085, 0.182, 0.7379], ["O", 0.7882, 0.9456, 0.5656], ["O", 0.6522, 0.9453, 0.9407], ["Hf", 0.77, 0.9744, 0.824], ["O", 0.465, 0.2381, 0.5948], ["O", 0.2874, 0.7791, 0.6728], ["O", 0.35, 0.0459, 0.6463], ["Hf", 0.7467, 0.5388, 0.5379], ["O", 0.2183, 0.3132, 0.867], ["O", 0.4312, 0.9078, 0.8739], ["Hf", 0.4236, 0.7335, 0.6237], ["Hf", 0.5246, 0.0498, 0.912], ["O", 0.2348, 0.5066, 0.7013], ["Hf", 0.453, 0.6832, 0.8737], ["O", 0.0202, 0.4719, 0.883], ["O", 0.495, 0.3041, 0.8355], ["O", 0.2876, 0.72, 0.8991], ["O", 0.1769, 0.2008, 0.6216], ["O", 0.9615, 0.1661, 0.732], ["O", 0.6442, 0.0733, 0.6118], ["Hf", 0.7207, 0.7514, 0.9217], ["O", 0.0015, 0.9737, 0.8218], ["O", 0.5329, 0.4277, 0.6325], ["O", 0.2676, 0.7776, 0.5868], ["Hf", 0.2534, 0.3586, 0.6671], ["Si", 0.7511, 0.6871, 0.828], ["Hf", 0.7829, 0.139, 0.566], ["Hf", 0.3738, 0.7175, 0.734], ["O", 0.2966, 0.0092, 0.9418], ["O", 0.513, 0.0307, 0.5226], ["O", 0.4093, 0.3713, 0.9699], ["O", 0.7252, 0.1716, 0.5075], ["O", 0.7157, 0.2894, 0.5917], ["O", 0.7367, 0.3929, 0.6801], ["O", 0.2044, 0.5015, 0.9441], ["Hf", 0.2013, 0.1616, 0.9102], ["O", 0.2078, 0.086, 0.7212], ["O", 0.8017, 0.1786, 0.6697], ["O", 0.976, 0.6967, 0.7691], ["O", 0.1908, 0.6991, 0.5101], ["O", 0.7638, 0.5334, 0.6016], ["O", 0.0209, 0.6531, 0.6837], ["Hf", 0.238, 0.8915, 0.8813], ["O", 0.8094, 0.801, 0.8561], ["O", 0.08, 0.6622, 0.6045], ["O", 0.8372, 0.8323, 0.97], ["O", 0.0981, 0.7555, 0.8553], ["Hf", 0.6297, 0.5582, 0.6666], ["O", 0.8388, 0.4126, 0.498], ["Hf", 0.4742, 0.059, 0.5837], ["O", 0.8264, 0.6126, 0.9178], ["Hf", 0.0919, 0.5594, 0.7408], ["O", 0.3729, 0.3796, 0.5035], ["O", 0.4122, 0.0969, 0.7816], ["O", 0.0625, 0.7156, 0.9508], ["Hf", 0.1264, 0.6171, 0.9057], ["O", 0.7417, 0.127, 0.7859], ["O", 0.1105, 0.2986, 0.7017], ["Hf", 0.4436, 0.4085, 0.5736], ["Hf", 0.8687, 0.7821, 0.7224], ["O", 0.5746, 0.4771, 0.5269], ["O", 0.3911, 0.1956, 0.8967], ["O", 0.3896, 0.5907, 0.5804], ["Hf", 0.6326, 0.26, 0.6469], ["O", 0.1121, 0.473, 0.7965], ["O", 0.6222, 0.1, 0.8621], ["O", 0.0877, 0.9815, 0.9062], ["O", 0.8292, 0.9274, 0.7604], ["Hf", 0.8407, 0.4481, 0.8952], ["Hf", 0.7587, 0.0676, 0.721], ["Hf", 0.7605, 0.5094, 0.7582], ["O", 0.8673, 0.3193, 0.8438], ["O", 0.8573, 0.8666, 0.4768], ["Hf", 0.2137, 0.8865, 0.5404], ["O", 0.8032, 0.549, 0.8294], ["Hf", 0.4424, 0.9165, 0.8032], ["Hf", 0.492, 0.354, 0.9038], ["O", 0.4386, 0.5143, 0.8859], ["O", 0.6057, 0.5479, 0.731], ["O", 0.2848, 0.0384, 0.5674], ["O", 0.6918, 0.3608, 0.7776]]}, "definitions": "The barrier for holes is the channel's valence edge less the insulator's, and that for electrons is the insulator's conduction edge less the channel's. By our own rule, the glass's valence edge passes over one filled level for every 20 anions, which in oxides usually puts it 0.2 to 0.7 eV under the highest, and with nitrogen can put it further. Its conduction edge passes over up to as many empty levels that are spread over fewer than ten atoms.", "run_times": ["r²SCAN and HSE06 on the channel's crystal in our DFT code (8 atoms): 49 s on 16 vCPUs (AMD EPYC).", "melt, quench and vibrations of the glass with PET-MAD, 6 runs (99 atoms): 1,576 to 2,757 s each on 4 vCPUs (AMD EPYC).", "r²SCAN relaxation of the glass in our DFT code, 6 runs (99 atoms): 158 to 299 s each on 16 vCPUs (AMD EPYC, Intel Xeon).", "levels of the glass in our DFT code, once with HSE06 and twice with dielectric-dependent PBE0, 6 runs (99 atoms): 419 to 753 s each on 16 vCPUs (AMD EPYC, Intel Xeon).", "melt and quench of the insulator on the channel with PET-MAD, 10 runs (220 atoms): 624 to 1,496 s each on 16 vCPUs (AMD EPYC, Intel Xeon).", "r²SCAN relaxation of the stack in our DFT code, 10 runs (220 atoms): 265 to 751 s each on 16 vCPUs (AMD EPYC, Intel Xeon)."]}